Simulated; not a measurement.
{"formula": "Y5Pd4Zn", "space_group": "P4/mmm", "property": "optical response and colour of a metal", "method": {"name": "r²SCAN", "program": "dft", "known_error": "In our tests on 21 metals, its reflectance near 633 nm missed the measured one by 4 percentage points in the median, but by 19 to 28 in copper, TiN and AuAl₂, and in an earlier test by 38 in VN."}, "notes": ["The spectrum is that of independent particles, without local fields or spin–orbit coupling. The free electrons' damping isn't calculated, but taken as 0.1 eV. The transitions between bands are smeared by 0.1 eV, and their lifetimes, which would smooth peaks and dips, are left out.", "A reflectance is a flat surface's at normal incidence, and the colour is that of its mirror reflection in daylight. They and ε are means over polarisations. The film is free-standing and has that mean ε, and the sunlight is AM1.5G. The sphere is far smaller than the wavelength, and a value for a range is a mean over photon energy.", "The lowest plasmon is taken as the first energy at which ε₁ rises through zero with an ε₂ under 2, or under 5 if that zero is sharp. The strongest peak of energy loss can lie far higher. Over 8 eV ε₁ often grazes zero, so the plasmon can be many eV wide, and another zero could have counted. Its energy hasn't been tested against measurement."], "values": {"unscreened_plasma_energy_of_free_electrons_eV": 5.04, "least_unscreened_plasma_energy_over_polarisations_eV": 4.67, "polarisation_of_plasmon_and_onset": "across c", "lowest_plasmon_eV": 11.29, "interband_onset_eV": null, "reflectance_percent": {"450 nm": 33, "550 nm": 48, "633 nm": 57, "650 nm": 58}, "permittivity_at_633_nm": {"ε1": -5.5, "ε2": 9.0}, "interband_ε2": {"0.5 eV": 56, "0.75 eV": 22, "1 eV": 14, "1.25 eV": 14, "1.5 eV": 14, "2 eV": 8.5, "3 eV": 5.6, "5 eV": 9.9}, "plasmonic_quality_−ε1/ε2_at_633_nm": 0.61, "colour_CIELAB": {"L*": 75, "a*": 3, "b*": 17, "C*": 17}, "sunlight_absorbed_by_an_opaque_piece_percent": 40, "daylight_through_a_10_nm_film_percent": 48, "width_of_hyperbolic_range_eV": 0.0, "absorption_of_a_small_sphere_in_water_um2_per_um3": {"400 to 700 nm": 31, "700 to 1350 nm": 7.3}, "mean_interband_ε2_from_800_to_2500_nm": 20}, "structure": {"cell": {"a": 3.513, "c": 17.545}, "sites": [["Y", "1a", 0, 0, 0], ["Y", "2g", 0, 0, 0.1989], ["Y", "2g", 0, 0, 0.3969], ["Pd", "2h", 0.5, 0.5, 0.0998], ["Pd", "2h", 0.5, 0.5, 0.2999], ["Zn", "1d", 0.5, 0.5, 0.5]], "relaxed_in": "r²SCAN", "starting_structure": "a calculated one from the Alexandria database"}, "ground_state": {"method": "r²SCAN", "program": "dft", "energy_above_hull_meV_per_atom": 28, "magnetic_order": "none"}, "notes_on_the_results": {"notes": ["The free electrons' plasma energy is 5.04 eV (5.2 across c and 4.7 along c). The plasmon is given for light polarised across c, where the crystal conducts best. That polarisation's ε₁ first rises through zero at 2.69 eV, but with an ε₂ of 5.7 that is too damped to count as a plasmon. The lowest zero that is sharp, or has little loss, is the plasmon at 11.29 eV.", "Up to 8 eV, the mean ε₂ of the transitions between bands has a local peak of 10 at 4.6 eV. For light polarised across c, the ε₂ of the transitions between bands is already over 1 at 0.3 eV, the lowest energy that is looked at, so no onset is given. A clear window, in which it stays under 1 just above the plasmon, is looked for only where the plasmon lies under 5 eV.", "At 633 nm, depending on the polarisation, it reflects 58% across c and 54% along c, a contrast of 4 points.", "Between 0.5 and 5 eV, a small sphere of it in water absorbs with its most prominent peak at 2.60 eV, where its cross-section for each volume is 38 μm² per μm³ and ε is −0.84 + 5.8i. By 5 eV that cross-section has risen further, to 48. The sphere's plasmon needs ε₁ near −3.5 and a small ε₂.", "From 5.52 eV to 5.73 eV, ε₁ is negative for one polarisation and positive for another, and that is the widest of several such stretches. But to count as hyperbolic it has to be larger in size than ε₂ in both, and no such range is 0.05 eV wide. Within that stretch it comes nearest at 5.66 eV, where ε is −0.33 + 8.4i across c and 0.29 + 7.9i along c."]}, "run_times": {"this_property": ["r²SCAN single point with independent-particle optics (10 atoms, 288 k-points, 181 bands, k·p interpolation between the k-points): 2.3 min on 4 vCPUs (AMD EPYC)."]}}